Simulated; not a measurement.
{"material": "amorphous SiO₂/largely crystalline HfO₂ with an oxide layer of 75% Ba and 25% Eu", "family": "dipole layers between amorphous silica and largely crystalline hafnia", "design": {"dopant": "Eu", "codopant": "Ba", "share": 75}, "added_cations_1e14_per_cm2": {"Ba": 5.44, "Eu": 1.81}, "method": "Learned potentials made this structure. NEP89 quenched the two films, and PET-MAD relaxed them, and then, with every mass set to 25 u, melted the middle of the stack at 5000 K, held it at 3200 K for 4.5 ps, cooled it to 1400 K in 9 ps and then to 100 K, and relaxed it. r²SCAN in VASP at 420 eV (PAW, Γ point, dipole correction) then relaxed it for up to 12 steps, towards 0.12 eV/Å. Atoms tagged 0 stayed where the potentials put them, and those tagged 2 moved as one body. A threshold shift is the vacuum step of a blank, which is the same stack with a layer of HfO₂, less this stack's. The learned potential is poor for open 4f shells, so it melted Y in place of Eu, and only the DFT relaxation tells the two apart. There Eu is trivalent, with its 4f electrons held in the core, so their levels are left out of the gap. Our DFT code has no PAW file of Eu, Gd or Yb with 4f in the core, so VASP calculated these cells. The undoped ones are our DFT code's.", "check_against_measurements": "This method missed its check: for six elements, differences between mean shifts were 0.32 V off, where 0.25 was allowed and predicting no change gives 0.44. That supports a large change's direction, and not its size. The other quantities are unchecked. No measured shift was compared for Ba. No measured shift was compared for Eu.", "limits": "There is no silicon channel, gate metal or fixed charge, and the layer was put at the interface by hand. The potentials have no explicit long-range electrostatics. PET-MAD's energies favour large dipoles more than r²SCAN's do, so it probably exaggerates differences between layers. The slab's free faces can set its gap. The melt's height is fixed by an assumed volume for each oxide, which the added thickness mostly repeats.", "note": "This is one small glass. Its step scatters from glass to glass by 0.6 to 1.2 V, depending on the layer, so only the mean of many is a prediction. A state's shares are of its weight inside VASP's PAW spheres, and another division would give other shares.", "zero_of_the_shifts": "The blank only adds HfO₂ to HfO₂, which should shift nothing, yet its vacuum step lies 0.26 ± 0.05 V from that of the stack with no layer, for an unknown cause. So the zero of these shifts is unsure by about that much, and those from the blank were mostly more negative than the measured ones.", "threshold_shift_of_all_cells_V": {"mean": -1.198, "standard_error": 0.086, "cells": 127, "mean_from_the_stack_with_no_layer": -0.934}, "r2SCAN": {"vacuum_step_hafnia_less_silica_eV": -0.066, "slab_gap_eV": 3.858, "highest_filled_state_shares": {"O": 0.9, "Si": 0.0, "Hf": 0.04, "Ba": 0.01, "Eu": 0.06}, "lowest_empty_state_shares": {"O": 0.54, "Si": 0.33, "Hf": 0.01, "Ba": 0.08, "Eu": 0.03}, "threshold_shift_V": -1.763, "largest_force_left_eV_per_angstrom": 0.224, "dopants": {"Ba": {"effective_coordination_number": 5.15, "oxygen_bond_angstrom": 2.698, "share_of_its_oxygens_on_Si": 0.59, "share_of_its_oxygens_on_Hf": 0.45}, "Eu": {"effective_coordination_number": 5.12, "oxygen_bond_angstrom": 2.317, "share_of_its_oxygens_on_Si": 0.33, "share_of_its_oxygens_on_Hf": 0.67}}, "Si_O_Si_bridges": 43, "oxygens_on_one_Si": 10, "O_O_bonds": 0}, "structure_from_the_learned_potentials": {"cell_angstrom": [10.5, 10.5, 30.0], "elements": "O O Si O O Si O O O O Si Si O Si O O Si Si Si O Si O O O Si Si O O O O Si Si O O O O Si O O O O O Si O Si Si O Si O O O O Si O O O O O O O O Si O Si Si Si O O Si O O O O O Hf O O O O O O Hf Hf Hf Hf O Hf Hf O O O O O O O Hf O Hf O O O O O O Hf O Hf Hf O O Hf O Hf O O O O O Hf Hf Hf O O Hf O O O Hf O O O Hf Hf O O Hf O O O O Hf Hf O O Ba O O O O Ba Ba Ba Eu Eu Ba O O O O Ba O", "tags": "10011100110111100111001010010100011010000001010000110001011001111111010121122121211112211111222221211221122211222122111111112222111221221211222211111111111111111", "positions_angstrom": [[6.568, 4.423, 11.251], [4.109, 6.675, 7.624], [1.584, 4.051, 8.148], [9.394, 8.579, 11.934], [6.987, 4.976, 13.792], [2.72, 3.886, 10.776], [2.352, 7.379, 5.871], [8.678, 5.124, 7.765], [5.249, 2.825, 9.366], [8.864, 3.162, 9.824], [1.629, 8.667, 6.592], [7.69, 4.736, 12.389], [1.187, 8.623, 13.814], [0.967, 8.455, 9.725], [4.898, 0.458, 10.501], [1.655, 8.47, 8.218], [7.398, 9.168, 8.681], [2.302, 8.502, 12.674], [9.273, 9.872, 10.897], [2.976, 2.277, 10.402], [3.836, 0.393, 6.449], [2.869, 3.189, 7.68], [0.314, 6.229, 12.582], [0.127, 3.354, 7.983], [1.787, 5.676, 13.105], [7.943, 5.652, 6.401], [7.91, 9.407, 5.581], [0.008, 7.133, 10.088], [6.96, 10.434, 7.76], [2.858, 6.875, 12.715], [5.672, 6.67, 8.044], [6.789, 10.482, 6.14], [5.194, 10.15, 5.899], [10.46, 9.743, 9.798], [3.492, 9.542, 12.964], [5.534, 3.272, 6.806], [9.802, 6.992, 11.568], [0.074, 8.82, 6.104], [6.182, 8.06, 8.74], [6.534, 6.389, 6.713], [7.602, 4.289, 5.528], [2.514, 9.981, 6.197], [3.943, 3.288, 6.45], [1.952, 8.611, 11.012], [9.007, 8.393, 6.306], [6.298, 8.093, 15.962], [3.984, 0.674, 8.055], [2.973, 6.073, 6.618], [8.116, 2.613, 7.431], [3.692, 1.853, 5.696], [8.71, 3.428, 12.351], [1.654, 4.417, 9.719], [9.042, 3.619, 8.279], [3.614, 4.779, 5.796], [7.008, 1.477, 5.495], [4.082, 4.732, 10.7], [8.846, 6.849, 5.754], [2.114, 4.226, 12.262], [7.012, 1.785, 11.116], [8.65, 8.45, 7.905], [5.913, 5.393, 9.012], [4.238, 1.529, 9.487], [9.393, 0.92, 11.441], [8.509, 2.307, 11.17], [5.799, 0.958, 11.832], [5.503, 4.267, 10.078], [8.421, 6.128, 11.775], [4.884, 1.902, 12.763], [7.038, 2.917, 6.265], [7.831, 9.614, 10.157], [1.665, 5.462, 7.37], [6.403, 10.255, 12.697], [0.525, 5.983, 24.498], [9.354, 6.043, 20.863], [0.125, 6.11, 19.051], [8.165, 7.724, 22.49], [5.444, 0.729, 22.685], [9.611, 4.255, 18.979], [8.209, 2.473, 24.444], [3.849, 9.467, 20.696], [0.519, 2.483, 24.503], [5.743, 6.159, 18.342], [2.958, 7.493, 20.349], [10.453, 9.46, 18.877], [3.165, 4.162, 20.355], [0.518, 9.486, 24.505], [6.917, 4.224, 24.071], [7.948, 7.742, 20.357], [6.685, 7.928, 18.776], [1.276, 0.418, 19.425], [7.594, 8.986, 15.569], [6.62, 4.313, 18.444], [8.165, 4.222, 22.486], [8.209, 9.469, 24.45], [5.444, 4.229, 22.681], [1.667, 7.734, 24.076], [0.194, 0.731, 22.687], [5.4, 9.502, 19.002], [2.915, 7.74, 22.489], [6.707, 6.612, 16.582], [10.442, 9.486, 16.937], [8.165, 0.721, 22.491], [5.444, 7.732, 22.683], [4.316, 5.542, 16.79], [5.624, 2.437, 18.494], [0.192, 7.734, 22.689], [4.329, 2.48, 22.97], [6.915, 7.724, 24.074], [4.201, 0.784, 18.755], [3.654, 3.123, 15.187], [1.665, 0.734, 24.079], [8.214, 5.968, 24.444], [9.58, 2.478, 22.973], [4.193, 5.906, 20.857], [5.768, 2.477, 24.498], [2.96, 9.485, 24.449], [4.226, 2.452, 20.904], [9.321, 2.431, 20.858], [7.992, 4.274, 20.261], [2.965, 0.902, 20.336], [0.173, 2.37, 19.129], [9.311, 0.825, 18.793], [6.868, 5.977, 20.278], [7.922, 0.739, 20.338], [2.916, 4.232, 22.485], [2.966, 5.984, 24.44], [2.963, 2.487, 24.447], [9.582, 5.978, 22.972], [4.143, 7.606, 18.774], [9.313, 9.492, 20.748], [3.882, 3.664, 18.557], [9.578, 9.481, 22.976], [6.914, 0.724, 24.076], [6.714, 9.556, 20.635], [5.772, 5.978, 24.495], [4.332, 5.981, 22.967], [6.863, 2.514, 20.199], [0.194, 4.229, 22.687], [1.299, 8.055, 19.417], [1.797, 5.661, 20.078], [1.67, 4.231, 24.074], [4.328, 9.481, 22.974], [5.767, 9.477, 24.502], [2.915, 0.738, 22.492], [2.466, 1.699, 13.336], [1.753, 5.391, 14.662], [1.734, 2.717, 20.326], [0.871, 2.746, 17.348], [5.293, 7.865, 14.708], [5.643, 7.913, 12.272], [8.525, 0.72, 16.437], [9.823, 7.502, 15.446], [2.353, 4.198, 16.619], [5.529, 4.265, 15.457], [5.208, 0.369, 14.927], [5.317, 9.081, 16.918], [6.149, 2.419, 16.537], [0.96, 6.002, 17.27], [9.298, 7.649, 18.774], [2.944, 7.684, 16.14], [6.732, 0.558, 18.547]]}, "structure_after_r2SCAN": {"cell_angstrom": [10.5, 10.5, 30.0], "elements": "O O Si O O Si O O O O Si Si O Si O O Si Si Si O Si O O O Si Si O O O O Si Si O O O O Si O O O O O Si O Si Si O Si O O O O Si O O O O O O O O Si O Si Si Si O O Si O O O O O Hf O O O O O O Hf Hf Hf Hf O Hf Hf O O O O O O O Hf O Hf O O O O O O Hf O Hf Hf O O Hf O Hf O O O O O Hf Hf Hf O O Hf O O O Hf O O O Hf Hf O O Hf O O O O Hf Hf O O Ba O O O O Ba Ba Ba Eu Eu Ba O O O O Ba O", "tags": "10011100110111100111001010010100011010000001010000110001011001111111010121122121211112211111222221211221122211222122111111112222111221221211222211111111111111111", "positions_angstrom": [[6.672, 4.342, 11.199], [4.109, 6.675, 7.624], [1.584, 4.051, 8.148], [9.447, 8.445, 11.892], [7.275, 4.905, 13.719], [2.79, 3.777, 10.75], [2.352, 7.379, 5.871], [8.678, 5.124, 7.765], [5.325, 2.768, 9.336], [8.918, 3.102, 9.803], [1.629, 8.667, 6.592], [7.859, 4.641, 12.283], [1.252, 8.488, 13.632], [1.057, 8.442, 9.735], [5.012, 0.342, 10.413], [1.655, 8.47, 8.218], [7.398, 9.168, 8.681], [2.439, 8.414, 12.581], [9.308, 9.764, 10.909], [3.06, 2.181, 10.373], [3.836, 0.393, 6.449], [2.869, 3.189, 7.68], [0.41, 6.066, 12.57], [0.127, 3.354, 7.983], [1.942, 5.571, 13.001], [7.943, 5.652, 6.401], [7.91, 9.407, 5.581], [0.208, 7.065, 10.102], [6.96, 10.434, 7.76], [2.945, 6.769, 12.481], [5.672, 6.67, 8.044], [6.789, 10.482, 6.14], [5.194, 10.15, 5.899], [10.485, 9.67, 9.8], [3.683, 9.352, 12.984], [5.534, 3.272, 6.806], [9.94, 6.885, 11.543], [0.074, 8.82, 6.104], [6.182, 8.06, 8.74], [6.534, 6.389, 6.713], [7.602, 4.289, 5.528], [2.514, 9.981, 6.197], [3.943, 3.288, 6.45], [2.12, 8.676, 10.932], [9.007, 8.393, 6.306], [6.703, 7.698, 15.692], [3.984, 0.674, 8.055], [2.973, 6.073, 6.618], [8.116, 2.613, 7.431], [3.692, 1.853, 5.696], [8.817, 3.288, 12.306], [1.714, 4.351, 9.719], [9.042, 3.619, 8.279], [3.614, 4.779, 5.796], [7.008, 1.477, 5.495], [4.15, 4.629, 10.698], [8.846, 6.849, 5.754], [2.181, 4.082, 12.224], [7.106, 1.666, 10.999], [8.65, 8.45, 7.905], [5.913, 5.393, 9.012], [4.321, 1.464, 9.482], [9.459, 0.811, 11.449], [8.595, 2.19, 11.121], [5.935, 0.798, 11.744], [5.573, 4.21, 10.057], [8.587, 5.977, 11.595], [5.045, 1.74, 12.675], [7.038, 2.917, 6.265], [7.866, 9.556, 10.153], [1.665, 5.462, 7.37], [6.561, 10.085, 12.574], [1.195, 5.528, 24.147], [9.98, 5.604, 20.558], [0.7, 5.71, 18.842], [8.835, 7.269, 22.138], [6.114, 0.274, 22.333], [10.211, 3.82, 18.693], [8.879, 2.018, 24.093], [4.471, 9.047, 20.401], [1.189, 2.028, 24.152], [6.235, 5.794, 18.189], [3.55, 7.048, 20.05], [11.052, 9.031, 18.589], [3.784, 3.697, 20.021], [1.188, 9.031, 24.154], [7.587, 3.769, 23.72], [8.545, 7.341, 20.054], [7.244, 7.517, 18.518], [1.887, -0.019, 19.076], [8.029, 8.508, 15.236], [7.06, 3.921, 18.102], [8.835, 3.767, 22.135], [8.879, 9.014, 24.099], [6.114, 3.774, 22.33], [2.337, 7.279, 23.724], [0.864, 0.276, 22.336], [5.993, 9.099, 18.751], [3.585, 7.285, 22.138], [7.107, 6.223, 16.351], [11.052, 9.011, 16.662], [8.835, 0.266, 22.14], [6.114, 7.277, 22.332], [4.721, 5.268, 16.75], [6.202, 1.996, 18.247], [0.862, 7.279, 22.338], [4.999, 2.025, 22.619], [7.585, 7.27, 23.723], [4.773, 0.333, 18.43], [4.097, 2.887, 15.033], [2.335, 0.279, 23.728], [8.884, 5.513, 24.093], [10.25, 2.023, 22.622], [4.853, 5.46, 20.45], [6.438, 2.022, 24.147], [3.63, 9.03, 24.098], [4.873, 1.998, 20.546], [9.964, 1.963, 20.524], [8.616, 3.844, 19.964], [3.562, 0.466, 20.008], [0.762, 1.89, 18.816], [9.9, 0.356, 18.462], [7.523, 5.543, 19.974], [8.544, 0.31, 20.026], [3.586, 3.777, 22.134], [3.636, 5.529, 24.088], [3.633, 2.032, 24.096], [10.252, 5.523, 22.621], [4.705, 7.299, 18.507], [9.939, 9.055, 20.433], [4.42, 3.134, 18.229], [10.248, 9.026, 22.625], [7.584, 0.269, 23.725], [7.349, 9.131, 20.359], [6.442, 5.523, 24.144], [5.002, 5.526, 22.616], [7.519, 2.115, 19.882], [0.864, 3.774, 22.336], [1.864, 7.611, 19.188], [2.455, 5.204, 19.698], [2.34, 3.776, 23.722], [4.998, 9.026, 22.623], [6.437, 9.022, 24.151], [3.585, 0.283, 22.141], [2.714, 1.592, 13.358], [2.055, 5.289, 14.545], [2.35, 2.27, 19.979], [1.354, 2.263, 17.011], [5.593, 7.474, 14.529], [5.752, 7.738, 12.128], [9.082, 0.191, 16.063], [10.14, 6.937, 15.411], [2.814, 3.897, 16.48], [6.045, 4.005, 15.431], [5.441, 0.132, 14.883], [5.852, 8.746, 16.686], [6.667, 1.958, 16.291], [1.391, 5.66, 17.041], [9.867, 7.238, 18.479], [3.313, 7.436, 16.028], [7.314, 0.147, 18.302]]}, "run_times": ["melt and quench of 2 cells with the learned potential PET-MAD, 64 runs (161 atoms): 1,944 to 5,264 s each on 4 vCPUs (AMD EPYC, Intel Xeon).", "r²SCAN relaxation in VASP, 128 runs (161 atoms): 1,142 to 6,429 s each on 16 vCPUs (AMD EPYC, Intel Xeon).", "HSE06 single point in VASP, 4 runs (161 atoms): 1,401 to 2,580 s each on 16 vCPUs (AMD EPYC)."]}